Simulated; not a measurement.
{"formula": "MoN2F5", "space_group": "Immm", "property": "dielectric response", "method": {"name": "r²SCAN+U+rVV10 (U = 2.7 eV on Mo) finite displacements for the vibrations and the Born charges, by forces and Berry phases, and HSE06 perturbation theory for the electronic permittivity, at 0 K, in its magnetic order and averaged over that order's domains", "program": "dft", "known_error": "In our tests of this method on magnetic insulators in which HSE06 gave a value, most of them with a U, the electronic permittivity was typically 5% from the measured one (12 crystals, whose mean errors reached 10%), and the static one typically 7% (15, many measured at room temperature, whose mean errors reached 21%), but no tested crystal was made of layers or chains or had a moment on a 4d or 5d metal."}, "notes": ["Perturbation theory here doesn't take r²SCAN with spin, so the electronic permittivity is HSE06's, on the same structure.", "The indices and the reflectance, at normal incidence, hold well below the gap and above the vibrations, and the polarisability is by Clausius and Mossotti's relation. A single permittivity is a mean over directions, and the single index and the reflectance follow from the mean electronic permittivity. The principal indices are listed lowest first, and the birefringence is their spread.", "Tensors have x along a and y in the plane of a and b, and a Born tensor is that of the atom at its site's listed position, with a row for each direction of the field. An element's sites are numbered in the structure's order.", "The listed frequencies are harmonic, at Γ and transverse, with each degenerate set given once. Stability away from Γ wasn't calculated.", "The remaining notes are on the crystal's structure and ground state.", "r²SCAN+U+rVV10 can choose the wrong magnetic order, or give one to a crystal that really has none.", "A U can give moments to a compound with one d electron that really has none, as it does the metal SrVO₃, and VO₂, whose ions really pair."], "caution": "The crystal's structure or ground state is in some doubt; see the notes after the results.", "structure": {"cell": {"a": 4.015, "b": 7.359, "c": 8.681}, "sites": [["Mo", "2a", 0, 0, 0], ["N", "4h", 0, 0.0743, 0.5], ["F", "2b", 0, 0.5, 0.5], ["F", "8l", 0, 0.1715, 0.1548]], "relaxed_in": "r²SCAN+U+rVV10 (U = 2.7 eV on Mo)", "starting_structure": "a calculated one from the Alexandria database"}, "values": {"static_permittivity": 4.42, "electronic_permittivity": 2.14, "ionic_permittivity": 2.28, "refractive_index": 1.46, "principal_refractive_indices": [1.447, 1.461, 1.481], "birefringence": 0.034, "reflectance_below_the_gap": 0.035, "electronic_polarisability_Å3_per_formula_unit": 8.44, "static_permittivity_tensor": [[6.77, 0, 0], [0, 3.75, 0], [0, 0, 2.73]], "electronic_permittivity_tensor": [[2.13, 0, 0], [0, 2.19, 0], [0, 0, 2.1]], "born_charges_e": [{"site": "Mo", "mean": 5.08, "tensor": [[5.44, 0, 0], [0, 5.0, 0], [0, 0, 4.8]]}, {"site": "N", "mean": 0.01, "tensor": [[0, 0, 0], [0, -0.01, 0], [0, 0, 0.05]]}, {"site": "F1", "mean": -1.38, "tensor": [[-3.41, 0, 0], [0, -0.36, 0], [0, 0, -0.38]]}, {"site": "F2", "mean": -0.93, "tensor": [[-0.51, 0, 0], [0, -1.16, -0.68], [0, -0.66, -1.13]]}], "infrared_active_frequencies_cm-1": [84, 94, 95, 141, 174, 186, 250, 264, 481, 668, 698], "permittivity_that_each_adds": [0.11, 0.0, 0.04, 0.28, 1.04, 0.0, 0.04, 0.06, 0.4, 0.17, 0.15], "other_optical_frequencies_cm-1": [52, 91, 97, 131, 170, 180, 304, 528, 713, 2413], "highest_polar_longitudinal_frequency_cm-1": 770}, "ground_state": {"method": "r²SCAN+U+rVV10", "program": "dft", "energy_above_hull_meV_per_atom": 50, "magnetic_order": "antiferromagnetic"}, "notes_on_the_results": {"notes": ["Of the 2.28 that the ions add to the mean permittivity, 1.04 comes from the vibration at 174 cm⁻¹ (kinetic energy 61% F and 36% Mo), 0.40 from that at 481 cm⁻¹ (93% F) and 0.28 from that at 141 cm⁻¹ (90% F). The lowest vibration that adds 0.1 or more is at 84 cm⁻¹ (85% N and 13% Mo), and adds 0.11. The polar vibrations' mean frequency, weighted by what each adds and taken over inverse squares, is 179 cm⁻¹.", "The lowest optical vibration's kinetic energy is 98% F, and the highest one's 100% N.", "The structure's symmetry forbids piezoelectricity.", "For comparison, the crystal was relaxed again and calculated wholly in PBEsol, with a U of 4.38 eV on Mo, without dispersion forces. Its volume there is 29.4% larger. Its gap on the k-mesh is then 1.71 eV. That gives a mean electronic permittivity of 1.90 and a static one of 3.46, with the lowest vibration at 16 cm⁻¹. That relaxation, and any run in PBEsol with phonons or Berry phases, count in this record's times, but not in its values.", "The remaining notes are on the crystal's structure and ground state.", "The gap in r²SCAN+U+rVV10 may be too narrow, but a U on Mo or W can also open a gap in a crystal that is really a metal."]}, "run_times": {"this_property": ["r²SCAN+U+rVV10 finite-difference Γ-point phonons with their ground state (16 atoms, 64 k-points, spin-polarised): 93 s on 16 vCPUs (AMD EPYC).", "r²SCAN+U+rVV10 single point with Berry-phase polarisation, 15 runs (16 atoms, 100 k-points, spin-polarised): 5 to 47 s each on 16 vCPUs, summing to 6.1 min.", "HSE06 single point (16 atoms, 3×3×3 k-mesh, spin-polarised): 60 s on 16 vCPUs (AMD EPYC).", "HSE06 DFPT permittivity and Born charges with their ground state (16 atoms, 3×3×3 k-mesh, further k-points of its own for the field's response, spin-polarised): 4.0 min on 32 vCPUs (Intel Xeon).", "PBEsol+U single point, 4 runs (16 atoms, spin-polarised): from 7 s (18 k-points, light settings) to 12 s (36 k-points) on 4 vCPUs (AMD EPYC), summing to 37 s.", "PBEsol+U search for the lowest filling of the orbitals, 2 runs (16 atoms, 9 k-points, spin-polarised, light settings): 4 to 20 s each on 4 vCPUs (AMD EPYC).", "PBEsol+U relaxation, 3 runs (16 atoms, spin-polarised): from 9 s (36 k-points, 2 steps) to 14 s (36 k-points, 13 steps) on 16 vCPUs (AMD EPYC), summing to 34 s.", "PBEsol+U single point with band energies, 2 runs (16 atoms, 128 k-points, spin-polarised): 11 s (bands at 21 k-points) and 19 s (bands at 72 k-points) on 16 vCPUs (AMD EPYC).", "PBEsol+U DFPT Γ-point phonons, permittivity and Born charges with their ground state (16 atoms, 45 k-points, further k-points of its own for the field's response, spin-polarised): 36 s on 16 vCPUs (AMD EPYC).", "Together these used 5.0 vCPU-hours."]}}